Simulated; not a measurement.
{"formula": "LiAc2NpS5", "space_group": "Cmc2_1", "property": "Bader charges", "method": {"name": "r²SCAN, with Bader's analysis of the density", "program": "our DFT code", "known_error": "In our tests on over 100 crystals, our DFT code's and VASP's mean charges of an element differed by 0.01 e in the median, and by about 0.3 e at most, in perchlorates, where our DFT code's match a calculation with all the electrons."}, "notes": ["Sites are numbered by element in the order of the structure's list, and are given only where an element's atoms differ by 0.05 e or more.", "A Bader charge is not an oxidation state: in a salt it's usually smaller, and in an alloy it also counts how the atoms share the space.", "Our own script averages the atoms' charges, and gives any maximum of the density on a bond between two like atoms of a non-metal or metalloid to those atoms.", "The values leave out spin–orbit coupling.", "The remaining notes are on the crystal's structure and ground state.", "A partly filled 5f shell has several states in r²SCAN, and a calculation can end in one that is up to 0.1 eV per atom above the lowest, with another gap and another ranking of the magnetic orders.", "The ground state's moments on neptunium are the spins alone, without the orbital moments that spin–orbit coupling brings. The real moments on neptunium, and their order, may be quite different, or they may vanish.", "r²SCAN puts the filled 5f levels of neptunium too high and the empty ones too low, so the real gap may be much wider than r²SCAN's.", "The ground state's band edges weren't searched for again with spin–orbit coupling, so its gap with that may be too wide. The ground state's two gaps alone don't show whether spin–orbit coupling has inverted the bands.", "r²SCAN can choose the wrong magnetic order, or give one to a crystal that really has none."], "values": {"mean_charges_e": {"Li": 0.88, "Ac": 2.08, "Np": 1.86, "S": -1.38}, "charges_of_unlike_sites_e": {"S1": -1.4, "S2": -1.42, "S3": -1.34, "S4": -1.33, "S5": -1.4}, "mean_basin_volumes_Å3": {"Li": 3.5, "Ac": 24.2, "Np": 21.0, "S": 29.6}}, "structure": {"cell": {"a": 4.18, "b": 17.143, "c": 12.34}, "sites": [["Li", "4a", 0, 0.0138, 0], ["Ac", "4a", 0, 0.3771, 0.1799], ["Ac", "4a", 0, 0.3889, 0.7959], ["Np", "4a", 0, 0.304, 0.4793], ["S", "4a", 0, -0.002, 0.6959], ["S", "4a", 0, 0.1381, 0.4804], ["S", "4a", 0, 0.1954, 0.1333], ["S", "4a", 0, 0.2087, 0.8244], ["S", "4a", 0, 0.4556, 0.4189]], "relaxed_in": "r²SCAN", "starting_structure": "a calculated one from the Alexandria database"}, "ground_state": {"method": "r²SCAN", "program": "our DFT code", "energy_above_hull_meV_per_atom": 26, "magnetic_order": "antiferromagnetic", "kind_of_order_is_decided_in_this_method": false}, "run_times": {"this_property": ["Our DFT code, r²SCAN single point with Bader charges (36 atoms, 96 k-points, spin-polarised): 8.0 min on 16 vCPUs (Intel Xeon)."]}}